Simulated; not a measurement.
{"formula": "AgBi2S3F", "space_group": "P2_1/m", "property": "phonon spectrum", "method": {"name": "harmonic phonons by finite displacements in r²SCAN", "program": "Our DFT code for the forces and phonopy 4.13 for the interpolation, with our own scripts for the force constants and sums", "known_error": "In our tests of r²SCAN, 11 of 136 crystals with a measured structure had an imaginary mode, and in 7 crystals whose lowest mode was at 20i to 73i cm⁻¹, VASP's lay within 9 cm⁻¹ of it."}, "notes": ["The force constants are from frozen waves at 8 distinct wavevectors, on a superlattice that is at least 7 Å across.", "The LO–TO splitting is from Born charges and ε∞ found by perturbation theory in our DFT code with r²SCAN.", "The optical frequencies at Γ are without the shift of the longitudinal modes.", "The zone's boundary is listed only where a wave doubles the cell.", "The dispersion's lines are in the reciprocal axes of the conventional cell, and run from Γ up to the wave that doubles the primitive cell. A point with * is interpolated, which is least sure for the lowest branches, and can make a real mode imaginary. At ζ = 0 the longitudinal modes have their shift for that direction. On a superlattice under 10 Å across, a low mode with * can be off by half or more, as one was in our test of HfVGe.", "A negative frequency is an imaginary one.", "Wavevectors q are in the reciprocal axes of the conventional cell.", "The vibrations are calculated without spin–orbit coupling, which can shift them with such heavy atoms.", "The remaining notes are on the crystal's structure and ground state.", "r²SCAN puts Cu's and Ag's filled d levels too high, so such a compound's gap is typically 0.6 to 1.1 eV too narrow, and can close.", "With spin–orbit coupling a gap in r²SCAN is usually too narrow, so it needn't be nearer the real one than the gap without."], "caution": "Some of these results are doubtful; see the notes after them.", "values": {"has_imaginary_modes": true, "most_imaginary_frequency_cm-1": -17, "most_imaginary_at": "q = (1/2, 0, 1/2)", "highest_frequency_cm-1": 308, "optical_frequencies_at_gamma_cm-1": [12, 19, 36, 36, 42, 43, 55, 56, 58, 59, 68, 69, 74, 81, 86, 93, 106, 119, 119, 121, 124, 145, 175, 176, 198, 199, 205, 209, 216, 222, 228, 231, 238, 256, 259, 269, 287, 298, 305], "highest_longitudinal_frequency_at_gamma_cm-1": 308, "frequencies_at_zone_boundary_cm-1": {"q = (1/2, 0, 1/2)": [-17, 19, 20, 32, 35, 36, 41, 42, 44, 46, 54, 56, 66, 70, 71, 76, 81, 88, 96, 98, 101, 105, 124, 130, 139, 152, 191, 194, 218, 219, 219, 226, 227, 231, 235, 243, 257, 262, 278, 284, 296, 305], "q = (1/2, 0, 0)": [-14, 21, 24, 34, 34, 35, 37, 40, 52, 55, 56, 56, 59, 70, 74, 76, 80, 90, 97, 103, 105, 121, 122, 139, 143, 158, 187, 204, 217, 218, 219, 221, 227, 229, 234, 242, 257, 260, 279, 284, 296, 306], "q = (0, 0, 1/2)": [12, 19, 22, 25, 31, 31, 36, 39, 42, 49, 58, 62, 65, 69, 71, 75, 78, 80, 98, 106, 122, 122, 125, 155, 157, 163, 175, 196, 199, 206, 209, 222, 234, 234, 238, 255, 258, 261, 268, 289, 298, 307], "q = (1/2, 1/2, 0)": [37, 37, 42, 42, 50, 50, 52, 52, 61, 61, 68, 68, 84, 84, 86, 86, 101, 101, 111, 111, 128, 128, 140, 140, 158, 158, 168, 168, 193, 193, 228, 228, 230, 230, 242, 242, 244, 244, 279, 279, 296, 296], "q = (0, 1/2, 0)": [38, 38, 43, 43, 47, 47, 56, 56, 59, 59, 62, 62, 68, 68, 78, 78, 109, 109, 115, 115, 128, 128, 146, 146, 174, 174, 190, 190, 198, 198, 212, 212, 220, 220, 234, 234, 252, 252, 279, 279, 297, 297], "q = (0, 1/2, 1/2)": [38, 38, 43, 43, 47, 47, 56, 56, 62, 62, 64, 64, 68, 68, 79, 79, 111, 111, 112, 112, 137, 137, 146, 146, 171, 171, 182, 182, 198, 198, 216, 216, 225, 225, 231, 231, 251, 251, 277, 277, 298, 298], "q = (1/2, 1/2, 1/2)": [38, 38, 39, 39, 49, 49, 54, 54, 60, 60, 67, 67, 81, 81, 86, 86, 98, 98, 107, 107, 116, 116, 142, 142, 143, 143, 177, 177, 212, 212, 220, 220, 233, 233, 239, 239, 244, 244, 281, 281, 295, 295]}, "dispersion_cm-1": {"(ζ, 0, 0)": {"ζ = 0": [0, 0, 0, 15, 19, 36, 36, 42, 43, 55, 56, 58, 59, 68, 69, 74, 86, 87, 106, 107, 119, 121, 124, 145, 153, 176, 191, 199, 199, 205, 209, 222, 228, 231, 238, 255, 256, 265, 269, 287, 298, 305], "ζ = 1/4*": [11, 12, 20, 27, 28, 37, 40, 43, 43, 50, 56, 57, 67, 67, 70, 79, 82, 95, 97, 103, 112, 118, 119, 145, 155, 158, 184, 199, 212, 213, 215, 224, 226, 231, 236, 247, 257, 262, 274, 286, 297, 306], "ζ = 1/2": [-14, 21, 24, 34, 34, 35, 37, 40, 52, 55, 56, 56, 59, 70, 74, 76, 80, 90, 97, 103, 105, 121, 122, 139, 143, 158, 187, 204, 217, 218, 219, 221, 227, 229, 234, 242, 257, 260, 279, 284, 296, 306]}, "(0, ζ, 0)": {"ζ = 0": [0, 0, 0, 12, 25, 36, 36, 42, 43, 55, 56, 59, 59, 68, 69, 81, 86, 93, 97, 106, 119, 119, 124, 145, 175, 176, 198, 198, 205, 209, 216, 222, 228, 231, 238, 254, 256, 259, 269, 287, 298, 305], "ζ = 1/8*": [-11, 15, 25, 36, 36, 42, 46, 51, 51, 55, 58, 65, 67, 68, 72, 85, 87, 95, 102, 114, 122, 130, 144, 150, 175, 179, 194, 197, 201, 210, 212, 218, 227, 230, 233, 248, 256, 256, 264, 279, 298, 302], "ζ = 1/4*": [17, 26, 38, 42, 45, 46, 50, 53, 61, 63, 67, 72, 75, 84, 89, 92, 93, 96, 100, 112, 132, 137, 165, 171, 178, 185, 187, 189, 191, 203, 207, 220, 222, 229, 231, 236, 242, 257, 264, 267, 297, 297], "ζ = 1/2": [38, 38, 43, 43, 47, 47, 56, 56, 59, 59, 62, 62, 68, 68, 78, 78, 109, 109, 115, 115, 128, 128, 146, 146, 174, 174, 190, 190, 198, 198, 212, 212, 220, 220, 234, 234, 252, 252, 279, 279, 297, 297]}, "(0, 0, ζ)": {"ζ = 0": [0, 0, 0, 19, 29, 36, 36, 42, 43, 56, 58, 58, 59, 68, 69, 74, 81, 86, 96, 106, 119, 121, 124, 145, 150, 176, 184, 199, 204, 205, 209, 222, 228, 231, 238, 256, 258, 259, 269, 287, 298, 308], "ζ = 1/4*": [8, 13, 18, 19, 30, 32, 36, 43, 45, 48, 58, 60, 63, 69, 69, 74, 79, 84, 97, 106, 121, 122, 124, 148, 153, 175, 175, 199, 200, 206, 209, 222, 231, 233, 238, 255, 258, 260, 268, 288, 298, 307], "ζ = 1/2": [12, 19, 22, 25, 31, 31, 36, 39, 42, 49, 58, 62, 65, 69, 71, 75, 78, 80, 98, 106, 122, 122, 125, 155, 157, 163, 175, 196, 199, 206, 209, 222, 234, 234, 238, 255, 258, 261, 268, 289, 298, 307]}}, "density_of_states": {"bin_width_cm-1": 20, "percent_of_modes": [2, 7, 13, 12, 8, 7, 4, 5, 6, 6, 7, 10, 5, 5, 5, 1], "percent_imaginary": 0.2}, "mean_frequency_cm-1": null, "zero_point_energy_meV_per_atom": null, "vibrational_entropy_J_per_K_mol_atoms": null, "isochoric_heat_capacity_J_per_K_mol_atoms": null}, "structure": {"cell": {"a": 7.356, "b": 3.955, "c": 10.937, "beta": 106.15}, "sites": [["Ag", "2e", 0.0375, 0.25, 0.4048], ["Bi", "2e", 0.2139, 0.25, 0.947], ["Bi", "2e", 0.5115, 0.25, 0.3357], ["S", "2e", 0.0447, 0.25, 0.1463], ["S", "2e", 0.23, 0.25, 0.682], ["S", "2e", 0.7007, 0.25, 0.5736], ["F", "2e", 0.6109, 0.25, 0.9477]], "relaxed_in": "r²SCAN", "starting_structure": "a calculated one from the Open Quantum Materials Database"}, "ground_state": {"method": "r²SCAN", "program": "our DFT code", "energy_above_hull_meV_per_atom": 48, "magnetic_order": "none"}, "notes_on_the_results": {"notes": ["There are imaginary modes at 2 of the 8 wavevectors that were calculated. The lowest calculated mode is 17i cm⁻¹ at q = (1/2, 0, 1/2). It has 48% of its kinetic energy on S and 47% on Bi, and moves the atoms mostly along b. S moves furthest. So the crystal would probably distort at 0 K, unless zero-point motion prevents it. Heat can make such a structure stable, which harmonic phonons can't show.", "The sums over the modes don't count as values, since they need every mode to be real. With every imaginary mode, which is 0.2% of all, taken as a real one of the same size, the sums over the zone give a mean frequency of 142 cm⁻¹, a zero-point energy of 26.4 meV per atom, and at 298 K an entropy of 40.9 and a heat capacity of 23.7 J/(K·mol of atoms)."]}, "run_times": {"this_property": ["Our DFT code, r²SCAN single point (14 atoms, 96 k-points): 23 s on 4 vCPUs (AMD EPYC).", "Our DFT code, r²SCAN single point, 119 runs: from 9 s (14 atoms, 96 k-points) to 53 s (28 atoms, 48 k-points) on 16 vCPUs (AMD EPYC), summing to 51 min.", "Our DFT code, r²SCAN DFPT permittivity and Born charges with their ground state (14 atoms, 48 k-points, further k-points of its own for the field's response): 86 s on 16 vCPUs (AMD EPYC).", "phonopy, phonon spectrum and thermal properties from given force constants (14 atoms): 4 s on 4 vCPUs (AMD EPYC).", "phonopy, phonon density of states from given force constants (14 atoms): 2 s on 4 vCPUs (AMD EPYC).", "phonopy, phonon dispersion from given force constants (14 atoms): 2 s on 4 vCPUs (AMD EPYC).", "Together these used 14 vCPU-hours."]}}